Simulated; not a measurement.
{"step": "TiCpCl3* + H* → TiCl3* + CpH*", "abbreviations": {"CpH": "cyclopentadiene, C5H6", "Cp": "cyclopentadienyl, C5H5"}, "face": "C49-TiSi₂(021)", "about": "Part of a network of reactions for the thermal atomic layer deposition of TiSi2 on itself. The slab was cut from the crystal at rev-vdW-DF2's lattice (a = 3.537, b = 13.585, c = 3.572 Å), and is 8.6 Å thick, with its lowest 56% of atoms held and Si outermost. In rev-vdW-DF2 it had the lowest surface energy, by only 0.1%, of 34 endings of 9 low-index faces that aren't polar, each in its smallest cell, at chemical potentials midway between those of the film's equilibria with its two neighbouring solids. In rev-vdW-DF2's tests of this slab with Cl, CO and an adatom, a finer k-mesh than the energies' moved an energy of adsorption by up to 0.010 eV (0.7%), a wider cell (where the site was the same) by 0.01 eV (0.8%), and more held layers by 0.04 eV (3.3%), where the percentages are of those energies' mean size. By rev-vdW-DF2's static energies this ending would take up more Si even at the film's Si-poor limit, so a lone fragment here binds to a face that would probably be partly covered. The solid TiSi2 of a cycle's reactions is the usual form, against which this one's static energy is -0.015 eV an atom in rev-vdW-DF2. The film is taken to be this form of the crystal, though it may grow in another, or be amorphous.", "method": "Plane-wave PAW DFT in our DFT code. rev-vdW-DF2 made the structures and vibrations, from starts that learned potentials proposed, and r²SCAN+rVV10, optB88-vdW and RPBE are single points on those structures. optB88-vdW is close kin to rev-vdW-DF2, so their agreement shows little, and RPBE has no dispersion, so it binds large fragments too weakly. A star marks what is adsorbed. Each fragment is alone in its cell on a clean face, where a film that grows is crowded and rough. Energies are electronic, with no zero-point energy unless they say so. The slab is Ti30Si60, with its lowest 50 atoms held, in a cell of 1.36 nm² by 27.5 Å, with a dipole correction. Its k-mesh is 2×2 shifted for structures and 3×3 for energies, which are extrapolated from a Gaussian smearing of 0.2 eV. Each energy had a search for lower electronic states. rev-vdW-DF2's also tested for a magnet, and the other methods have spin only where it found one. Wavenumbers are with the slab held still, so by the reduced mass the stretch of a bond to one of its atoms is too low, by up to about half where that atom is much the lighter. Reactants and products are each at their lowest found, and apart, from runs that aren't among those timed here. For a metal complex that any cycle doses, a whole silane, H2, O2, O3 and N2O, that is only among the forms in which it lands from the gas. Atoms count as bonded within 1.22 times the sum of their covalent radii plus 0.1 Å, and hollows of different stacking aren't told apart.", "search": "The learned potential PET-MAD began 64 scans, and refined the lowest. Another learned potential climbed from 32 copies of the lowest tops. DFT tried 2 of the lowest paths, and a lower one may exist. Moves between sites and conformers are taken to be faster than the step. One calculator jumped between all these structures, which is the likely cause of any warning on its trajectory's energy.", "known_errors": ["Against 15 barriers of small molecules on Ru, Rh, Ir and NiAl, derived from measurements (three are those of functionals that match molecular beams, one of them RPBE), the mean absolute error was 0.41 eV (46% of the mean size) in rev-vdW-DF2, 0.50 (55%) in r²SCAN+rVV10, 0.35 (39%) in optB88-vdW and 0.16 (18%) in RPBE. On average rev-vdW-DF2 put the 7 from the gas 0.56 eV (77%) too low, the 5 splittings on the surface 0.29 eV (31%) too low and the 3 recombinations 0.28 eV (22%) too high. In rev-vdW-DF2, 29 differences between them of over 0.2 eV (0.87 on average) were 58% off, and 86% had the right sign. So rev-vdW-DF2 missed our pass mark (0.2 eV and 25%, with differences under 50% off and 85% right in sign). RPBE met it. Trends between faces are barely tested. No measured case had a halogen, a precursor or a large ligand, or was on Mo or a silicide.", "In all 26 whole reactions that were checked against tabulated enthalpies (of metal halides, carbonyls and RuO₄), all four methods put the way from the gaseous precursor to the film too far uphill, by a mean 1.6 to 1.9 eV a molecule (47% to 57% of the mean size). Their spread doesn't show this error, and how it's shared among the steps is unknown.", "A random 162 steps were searched again on PET-MAD alone, about three times as hard and from another seed. In rev-vdW-DF2 its top was over 0.1 eV lower (about 14% of a typical barrier) in 24, and that much higher in 11. Only 10 of the lower ones were converged saddles that lead to the products, and those were at most 0.5 eV lower.", "As a test of the program alone, VASP made r²SCAN+rVV10 single points on the same structures for 1099 steps of smaller fragments without spin. Its barriers differed from our DFT code's by a mean 0.004 eV (0.6% of their mean size), and by at most 0.03."], "outcome": "On the lowest proposed path DFT couldn't converge this step's saddle, so the barrier is only an estimate, which may be too high or too low. The top is no stationary point: DFT relaxed it with its reacting coordinates held where PET-MAD's path was highest, and with springs on any other bond within the adsorbate that was about to part. ", "reaction_energy_eV": {"rev-vdW-DF2": -0.56, "r²SCAN+rVV10": -0.4, "optB88-vdW": -0.57, "RPBE": -0.02, "range": "0.55 eV, 142% of their mean size (0.17 eV without RPBE)", "signs": "too near zero to tell"}, "in_rev-vdW-DF2": {"apart": {"TiCpCl3*": "Cl to 1 Si and 1 Ti (×2)", "H*": "H to 1 Si", "TiCl3*": "Ti to 2 Si and 2 Ti; Cl to 2 Ti (×2)", "CpH*": "C to 1 Si (×2)"}, "at_the_top": {"bonds_to_the_slab_Å": {"Ti1–Si(s)": [2.43, 2.51], "Ti1–Ti(s)": [3.0, 3.23], "C2–Si(s)": [2.01], "Cl12–Ti(s)": [2.88], "Cl14–Si(s)": [2.26], "Cl14–Ti(s)": [2.6], "H15–Si(s)": [1.87]}, "own_bonds_Å": {"C2–C4": 1.47, "C4–C6": 1.38, "C6–C8": 1.42, "C2–C10": 1.51, "C8–C10": 1.4, "Ti1–Cl12": 2.28, "Ti1–Cl13": 2.25, "Ti1–Cl14": 2.83}, "bader_charge_e": -1.01, "bader_charges_e": {"Ti1": 1.44, "C2": -0.5, "C4": -0.04, "C6": -0.03, "C8": -0.02, "C10": -0.09, "Cl12": -0.6, "Cl13": -0.6, "Cl14": -0.72}, "work_function_eV": {"clean": 4.95, "with_it": 4.84}, "d_band_centre_of_the_bonded_atoms_when_clean_eV": 1.01, "largest_move_of_a_slab_atom_Å": 0.32, "wavenumbers_cm-1": "1078i 39 52 63 73 79 95 110 111 116 140 142 171 184 227 236 248 334 416 526 596 723 743 779 800 813 845 867 920 935 995 1046 1054 1087 1158 1199 1258 1356 1385 1469 2963 3036 3105 3116 3133"}}, "notes": ["TiCpCl3* is taken as it lands from the gas, with no full bond from its Ti to the slab. A form with one may be much lower, and may be the one in which it lands on another face."], "doubts": ["Some of these results are doubtful; see the notes after them."], "notes_on_the_results": {"doubts": ["TiCl3* moves an atom of the slab by 1.33 Å, so it doesn't simply lie on the face as that was cut."]}, "run_times": ["a search for a fragment's poses with the learned potential PET-MAD (104 atoms): 1,159 s on 16 vCPUs (Intel Xeon).", "a search for a step's saddles with the learned potential PET-MAD (105 atoms): 5,615 s on 16 vCPUs (AMD EPYC).", "rev-vdW-DF2 search for a saddle and its ends in our DFT code, with the learned potential PET-MAD choosing the steps (105 atoms): 4,943 s on 16 vCPUs (AMD EPYC).", "rev-vdW-DF2 relaxation of a slab in our DFT code (90 atoms): 52 s on 16 vCPUs (Intel Xeon).", "rev-vdW-DF2 single point on a slab in our DFT code, with a search for lower electronic states, 3 runs (90 to 105 atoms): 22 to 424 s each on 16 vCPUs (AMD EPYC).", "r²SCAN+rVV10 single point on a slab in our DFT code, with a search for lower electronic states, 2 runs (90 to 105 atoms): 124 to 413 s each on 16 vCPUs (AMD EPYC, Intel Xeon).", "optB88-vdW single point on a slab in our DFT code, with a search for lower electronic states, 2 runs (90 to 105 atoms): 68 to 127 s each on 16 vCPUs (Intel Xeon).", "RPBE single point on a slab in our DFT code, with a search for lower electronic states, 2 runs (90 to 105 atoms): 38 to 101 s each on 16 vCPUs (AMD EPYC, Intel Xeon).", "searches for saddles and their ends with a learned potential, and not DFT (105 atoms): 16 s on one shared H100.", "rev-vdW-DF2 force constants of an adsorbate by finite differences in our DFT code, 3 runs (105 atoms): 696 to 1,187 s each on 16 vCPUs (Intel Xeon)."]}